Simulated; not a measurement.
{"material": "amorphous Y₀.₆Ti₀.₄O₁.₇ on monolayer MoS₂", "family": "amorphous insulators on monolayer channels", "design": {"channel": "MoS2", "host": "Y", "guest": "Ti", "share": 0.4, "nitrogen": 0}, "what": "one cell of amorphous Y₀.₆Ti₀.₄O₁.₇", "formula": "Ti15Y22O63", "method": "Quenched from the melt with the learned potential PET-MAD, which also gave the vibrations, and relaxed with its cell in r²SCAN (our DFT code). The gap with vibrations is from one snapshot, so its difference from the gap at rest is noisy. A gap is at Γ. It passes over one filled level for every 20 anions, and up to as many empty ones that are spread over fewer than ten atoms. The optical permittivity is from r²SCAN in VASP.", "check_against_measurements": {"summary": "This method failed its check, against 20 barriers for holes by photoemission on MoS₂ and WS₂ of one or more layers. A change of insulator was 1.31 eV off (root mean square), where 0.5 was allowed and predicting no change gives 1.28. The values were 1.0 eV off, and the worst, one each of TiO₂ and ZnO, 2.5 eV. Three changes of channel on silica were 0.95 eV off, against 0.57. Six conduction edges by internal photoemission were from 0.4 eV too low to 1.4 eV too high. These figures are from before hydrogen was tethered to the anions in the melt. The channel's gap, which the barrier for electrons subtracts, is unchecked, as are the density, the permittivity and the bonds.", "properties": {}}, "caveats": ["By our own rule, a cell is partly crystallised if its cations' strongest Bragg peak is over half a perfect crystal's. Glassy ones have 0.15 to 0.4 of it, and some lie between.", "The hybrid's gaps of these glasses can miss those of real films by about 2 eV either way. Silica's is 9.9 eV against a measured 8.9 (Afanas'ev and Stesmans, 2000)."], "quench_ps": 13.8, "partly_crystallised": false, "density_g_cm3": 4.432, "optical_permittivity_zz": 4.016, "gap_ev": {"r2scan": 3.802, "hse06": 5.058, "dielectric_dependent_pbe0": 5.818, "dielectric_dependent_pbe0_with_vibrations": 5.753}, "cations": {"Ti": {"anions_around": 5.333, "median_bond_angstrom": 1.926}, "Y": {"anions_around": 6.727, "median_bond_angstrom": 2.3}}, "largest_force_left_ev_angstrom": 0.042, "structure_from_learned_potential": {"lattice_angstrom": [[11.138, 0.0, 0.0], [0.0, 11.138, 0.0], [0.0, 0.0, 11.138]], "sites_fractional": [["Y", 0.4128, 0.562, 0.7033], ["Y", 0.7356, 0.6481, 0.9129], ["O", 0.2373, 0.4106, 0.4968], ["Ti", 0.5104, 0.1893, 0.0383], ["Ti", 0.2101, 0.705, 0.1942], ["O", 0.3068, 0.2798, 0.2832], ["Y", 0.7317, 0.3677, 0.7123], ["Ti", 0.4083, 0.2322, 0.6641], ["O", 0.6121, 0.2329, 0.1808], ["O", 0.6202, 0.2946, 0.9401], ["Y", 0.6526, 0.5898, 0.4278], ["O", 0.4026, 0.1781, 0.9134], ["O", 0.2341, 0.0719, 0.3656], ["Ti", 0.0344, 0.1178, 0.3712], ["O", 0.588, 0.0606, 0.9813], ["O", 0.3075, 0.7411, 0.7916], ["O", 0.0032, 0.9366, 0.0011], ["Y", 0.505, 0.2691, 0.3453], ["O", 0.1996, 0.2215, 0.0767], ["O", 0.362, 0.703, 0.1003], ["Ti", 0.2257, 0.266, 0.447], ["Y", 0.011, 0.1596, 0.0136], ["O", 0.8548, 0.5252, 0.0059], ["O", 0.5754, 0.6969, 0.2579], ["O", 0.8401, 0.911, 0.2737], ["O", 0.4041, 0.0912, 0.1608], ["O", 0.8474, 0.5365, 0.7642], ["O", 0.3851, 0.2258, 0.5033], ["Y", 0.4577, 0.543, 0.1892], ["O", 0.2283, 0.8861, 0.2015], ["Y", 0.0173, 0.8918, 0.1846], ["O", 0.1053, 0.2449, 0.8444], ["Ti", 0.7101, 0.7961, 0.2229], ["O", 0.3799, 0.842, 0.3853], ["Ti", 0.8953, 0.5835, 0.6163], ["Y", 0.1395, 0.5744, 0.4513], ["Y", 0.4306, 0.8868, 0.1739], ["Y", 0.7736, 0.3445, 0.0801], ["O", 0.0166, 0.7085, 0.5695], ["Ti", 0.9528, 0.8998, 0.8519], ["O", 0.468, 0.9005, 0.6382], ["O", 0.8005, 0.1943, 0.6316], ["Y", 0.994, 0.4441, 0.8922], ["Y", 0.2724, 0.3321, 0.9161], ["Ti", 0.3883, 0.7982, 0.545], ["Y", 0.6542, 0.8235, 0.6753], ["O", 0.2616, 0.558, 0.2573], ["O", 0.9305, 0.0565, 0.8176], ["O", 0.1025, 0.1727, 0.5331], ["O", 0.2727, 0.658, 0.5854], ["O", 0.0877, 0.2785, 0.3378], ["O", 0.8175, 0.8091, 0.8202], ["O", 0.403, 0.8873, 0.9727], ["O", 0.0218, 0.5049, 0.3055], ["O", 0.5171, 0.6781, 0.5645], ["O", 0.8822, 0.1665, 0.3669], ["O", 0.6463, 0.0142, 0.743], ["Y", 0.9019, 0.3711, 0.4028], ["Ti", 0.4029, 0.7295, 0.9219], ["O", 0.0677, 0.0827, 0.2028], ["O", 0.139, 0.7491, 0.3474], ["Y", 0.7461, 0.1275, 0.877], ["O", 0.039, 0.951, 0.407], ["O", 0.5944, 0.4919, 0.7846], ["O", 0.8188, 0.1405, 0.0694], ["O", 0.8437, 0.3048, 0.8683], ["Y", 0.7352, 0.0852, 0.2502], ["O", 0.3966, 0.5477, 0.902], ["O", 0.1592, 0.4643, 0.9962], ["O", 0.5706, 0.2237, 0.6731], ["O", 0.0671, 0.6997, 0.1237], ["O", 0.086, 0.8838, 0.7545], ["O", 0.974, 0.337, 0.0892], ["O", 0.7752, 0.6981, 0.5719], ["O", 0.6359, 0.146, 0.4288], ["O", 0.749, 0.9461, 0.5413], ["O", 0.6163, 0.9329, 0.2102], ["O", 0.8029, 0.6949, 0.3345], ["Ti", 0.1506, 0.731, 0.6975], ["Y", 0.8851, 0.8318, 0.4621], ["O", 0.5236, 0.4596, 0.3538], ["O", 0.0876, 0.6142, 0.7763], ["O", 0.6097, 0.5349, 0.0402], ["O", 0.7855, 0.4394, 0.2604], ["Ti", 0.5299, 0.4444, 0.9368], ["O", 0.4283, 0.3715, 0.0591], ["Y", 0.114, 0.0991, 0.7109], ["Ti", 0.6853, 0.0996, 0.5838], ["Y", 0.8954, 0.5894, 0.1851], ["Ti", 0.2124, 0.9039, 0.3961], ["O", 0.3142, 0.1061, 0.713], ["O", 0.996, 0.4722, 0.5515], ["O", 0.7787, 0.7439, 0.0886], ["O", 0.5534, 0.7385, 0.8468], ["Ti", 0.2546, 0.1374, 0.206], ["O", 0.2313, 0.8798, 0.5553], ["O", 0.7686, 0.4646, 0.5376], ["Y", 0.4581, 0.0044, 0.827], ["Y", 0.1445, 0.3996, 0.1793], ["O", 0.3586, 0.3719, 0.7312]]}, "structure_after_r2scan": {"lattice_angstrom": [[11.202, -0.157, 0.095], [-0.157, 11.232, -0.08], [0.095, -0.08, 10.968]], "sites_fractional": [["Y", 0.4124, 0.5658, 0.7033], ["Y", 0.7384, 0.6439, 0.912], ["O", 0.2312, 0.4144, 0.5041], ["Ti", 0.5121, 0.195, 0.0342], ["Ti", 0.2127, 0.7087, 0.1958], ["O", 0.3057, 0.2862, 0.2852], ["Y", 0.7284, 0.3653, 0.7153], ["Ti", 0.407, 0.232, 0.6654], ["O", 0.6157, 0.2327, 0.1784], ["O", 0.6212, 0.2991, 0.9358], ["Y", 0.6591, 0.5829, 0.4252], ["O", 0.4033, 0.1823, 0.9099], ["O", 0.2345, 0.0744, 0.3653], ["Ti", 0.0317, 0.1181, 0.3729], ["O", 0.5844, 0.0648, 0.9779], ["O", 0.3061, 0.7351, 0.7959], ["O", 0.9983, 0.9391, 0.002], ["Y", 0.503, 0.2659, 0.3416], ["O", 0.1973, 0.2253, 0.0773], ["O", 0.3699, 0.7098, 0.1051], ["Ti", 0.2233, 0.2716, 0.45], ["Y", 0.0101, 0.1599, 0.0158], ["O", 0.8551, 0.5221, 0.0058], ["O", 0.5866, 0.6874, 0.2651], ["O", 0.8404, 0.912, 0.2752], ["O", 0.4034, 0.1009, 0.1623], ["O", 0.8479, 0.5333, 0.7664], ["O", 0.3812, 0.233, 0.5037], ["Y", 0.4575, 0.5457, 0.1949], ["O", 0.2277, 0.8874, 0.2008], ["Y", 0.0183, 0.8896, 0.1844], ["O", 0.106, 0.242, 0.8441], ["Ti", 0.714, 0.7929, 0.2239], ["O", 0.381, 0.847, 0.3791], ["Ti", 0.8938, 0.5823, 0.6164], ["Y", 0.1395, 0.5755, 0.452], ["Y", 0.4299, 0.9, 0.1686], ["Y", 0.7731, 0.3436, 0.0796], ["O", 0.017, 0.7066, 0.5714], ["Ti", 0.9506, 0.8988, 0.8512], ["O", 0.4676, 0.8986, 0.6369], ["O", 0.794, 0.1911, 0.6341], ["Y", 0.9949, 0.4416, 0.8899], ["Y", 0.2723, 0.3315, 0.9154], ["Ti", 0.3893, 0.7973, 0.5389], ["Y", 0.6502, 0.8193, 0.6746], ["O", 0.2611, 0.5626, 0.2594], ["O", 0.9298, 0.0525, 0.8135], ["O", 0.1001, 0.174, 0.5348], ["O", 0.2739, 0.6599, 0.5844], ["O", 0.0878, 0.2771, 0.3379], ["O", 0.8158, 0.8081, 0.8186], ["O", 0.3997, 0.891, 0.9679], ["O", 0.022, 0.5028, 0.3047], ["O", 0.5165, 0.6797, 0.5617], ["O", 0.881, 0.1651, 0.3665], ["O", 0.6446, 0.0109, 0.7408], ["Y", 0.9012, 0.3692, 0.4015], ["Ti", 0.4045, 0.7309, 0.9246], ["O", 0.0681, 0.0812, 0.2028], ["O", 0.1414, 0.7506, 0.3504], ["Y", 0.7494, 0.125, 0.8718], ["O", 0.0409, 0.9514, 0.409], ["O", 0.5954, 0.4942, 0.7839], ["O", 0.817, 0.1396, 0.0664], ["O", 0.8454, 0.3023, 0.8659], ["Y", 0.7336, 0.0811, 0.2484], ["O", 0.3995, 0.5496, 0.9061], ["O", 0.16, 0.4636, 0.9938], ["O", 0.5661, 0.2162, 0.674], ["O", 0.0711, 0.7006, 0.1241], ["O", 0.0867, 0.8822, 0.7565], ["O", 0.9726, 0.3372, 0.0907], ["O", 0.7748, 0.6945, 0.5747], ["O", 0.6293, 0.14, 0.4262], ["O", 0.7465, 0.9431, 0.5381], ["O", 0.6188, 0.9246, 0.2048], ["O", 0.8116, 0.6958, 0.3344], ["Ti", 0.152, 0.731, 0.7008], ["Y", 0.8864, 0.8308, 0.4659], ["O", 0.5226, 0.4551, 0.3542], ["O", 0.0849, 0.6157, 0.7793], ["O", 0.6109, 0.5366, 0.0426], ["O", 0.7844, 0.4416, 0.2641], ["Ti", 0.529, 0.4477, 0.9379], ["O", 0.4285, 0.3729, 0.0618], ["Y", 0.1139, 0.0956, 0.7104], ["Ti", 0.6814, 0.0935, 0.5811], ["Y", 0.8987, 0.5887, 0.1856], ["Ti", 0.2134, 0.9069, 0.397], ["O", 0.3111, 0.1046, 0.7111], ["O", 0.9938, 0.4721, 0.5514], ["O", 0.785, 0.7406, 0.0879], ["O", 0.5538, 0.7369, 0.8473], ["Ti", 0.2528, 0.1442, 0.2075], ["O", 0.235, 0.8795, 0.5563], ["O", 0.7689, 0.4602, 0.5387], ["Y", 0.4562, 0.0088, 0.8215], ["Y", 0.1444, 0.4017, 0.1792], ["O", 0.3619, 0.3739, 0.7311]]}, "run_times": ["r²SCAN and HSE06 on the channel in our DFT code, 2 runs (3 to 12 atoms): 8 to 30 s each on 16 vCPUs (AMD EPYC, Intel Xeon).", "melt, quench and vibrations of the glass with PET-MAD, 6 runs (100 atoms): 2,021 to 2,573 s each on 4 vCPUs (AMD EPYC).", "r²SCAN relaxation of the glass in our DFT code, 6 runs (100 atoms): 117 to 569 s each on 16 vCPUs (AMD EPYC, Intel Xeon).", "levels of the glass in our DFT code, once with HSE06 and twice with dielectric-dependent PBE0, 6 runs (100 atoms): 233 to 410 s each on 16 vCPUs (AMD EPYC, Intel Xeon).", "melt and quench of the film with PET-MAD, 16 runs (120 atoms): 960 to 2,424 s each on 4 vCPUs (AMD EPYC, Intel Xeon).", "relaxation of the sheet on the film with PET-MAD and D3, 16 runs (156 atoms): 257 to 1,316 s each on 4 vCPUs (AMD EPYC, Intel Xeon).", "r²SCAN+rVV10 relaxation of the stack in our DFT code, 15 runs (156 atoms): 80 to 132 s each on 16 vCPUs (AMD EPYC, Intel Xeon).", "r²SCAN+rVV10 relaxation of the stack in our DFT code, with no result as it stopped with an error, 2 runs: 105 to 126 s each on 16 vCPUs (AMD EPYC)."]}